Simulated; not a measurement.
{"formula": "Sr3La3Sn4", "space_group": "Amm2", "property": "Bader charges", "method": {"name": "r²SCAN, with Bader's analysis of the density", "program": "our DFT code", "known_error": "In our tests on over 100 crystals, our DFT code's and VASP's mean charges of an element differed by 0.01 e in the median, and by about 0.3 e at most, in perchlorates, where our DFT code's match a calculation with all the electrons."}, "notes": ["Sites are numbered by element in the order of the structure's list, and are given only where an element's atoms differ by 0.05 e or more.", "A Bader charge is not an oxidation state: in a salt it's usually smaller, and in an alloy it also counts how the atoms share the space.", "Our own script averages the atoms' charges, and gives any maximum of the density on a bond between two like atoms of a non-metal or metalloid to those atoms.", "The values leave out spin–orbit coupling.", "The remaining notes are on the crystal's structure and ground state.", "r²SCAN can give a metal moments that are too large, or that the real one lacks, and can choose the wrong order."], "caution": "Some of these results are doubtful; see the notes after them.", "values": {"mean_charges_e": null}, "structure": {"cell": {"a": 4.801, "b": 12.004, "c": 12.173}, "sites": [["Sr", "2a", 0, 0, 0], ["Sr", "4e", 0.5, 0.2482, 0.0766], ["La", "2a", 0, 0, 0.6572], ["La", "4d", 0, 0.1724, 0.3289], ["Sn", "2b", 0.5, 0, 0.2145], ["Sn", "2b", 0.5, 0, 0.452], ["Sn", "4e", 0.5, 0.1228, 0.8221]], "relaxed_in": "r²SCAN", "starting_structure": "a calculated one from the Alexandria database"}, "ground_state": {"method": "r²SCAN", "program": "our DFT code", "energy_above_hull_meV_per_atom": 60, "magnetic_order": "ferromagnetic", "kind_of_order_is_decided_in_this_method": false}, "notes_on_the_results": {"notes": ["A run for this analysis departs from the ground state's: a moment differs by 1.76 μB. So one of the two isn't converged, or they are in different states. For that reason its figures, which follow, don't count as the crystal's values.", "Bader charges, in e, as each element's mean: Sr +1.20, La +1.16 and Sn −1.70.", "The density has maxima away from the nuclei, whose 0.28 electrons per formula unit belong to no atom.", "Where an element's atoms differ, their charges by site are: Sr1 +1.29, Sr2 +1.15, La1 +1.21, La2 +1.13, Sn1 −1.70, Sn2 −1.66 and Sn3 −1.71.", "The atoms' regions have mean volumes, in Å³, of: Sr 23.8, La 31.3 and Sn 45.1.", "The remaining notes are on the crystal's structure and ground state.", "The magnetic order is undecided, since the lowest states are too close to rank with confidence.", "In its magnetic order, a distortion shifts atoms by up to 0.05 Å, which is averaged out in the structure that is given."]}, "run_times": {"this_property": ["Our DFT code, r²SCAN single point with Bader charges, 2 runs (10 atoms, 288 k-points, spin-polarised): 6.9 to 10 min each on 16 vCPUs (AMD EPYC)."]}}